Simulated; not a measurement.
{"series": "X–H + H′₂ → X–H′ + HH′ (X is the site's own atom), at the dangling bond that H113 leaves in a stack of SiO₂ on Si(001) (model 3), and in stacks of the same bonding, by the channel's share of Ge", "what_changes": "the channel's share of Ge", "about": "These values are gathered from the members' own records, and the series may have further members that aren't given here. A pair of members is compared in the methods that have both. The methods disagree on it if two put it in opposite orders, each by more than any stated margin, and it's otherwise too close to tell if one is within that margin. Signs are counted likewise. A percentage is null where the mean size is within the margin. Agreement between methods doesn't show that they're right.", "quantities": [{"quantity": "the barrier from the start, in eV", "methods_and_checks": [{"for": ["0%: a dangling bond on Si, backed by three O, with Si"], "about": "Plane-wave PAW DFT, with waves that fade out about a cutoff of 510 eV and end at 561, the one k-point (¼, ¼, ¼) and 0.01 eV of Gaussian smearing. A learned potential proposed each route, and r²SCAN and HSE06 each relaxed its ends and its elastic band, unless a member's note says otherwise. The other hybrids are single points on HSE06's path, and the other functionals on r²SCAN's. Each member has its own lowest route, so the partner atoms can differ, as well as what the series changes. A route has a start and an end. Each is this route's own local minimum, with the reactants or the products side by side, and their lowest form can lie well under it. Against 10 measured activation energies of H₂'s reaction with dangling bonds and of the H's loss, with zero-point terms, HSE06 was 0.35 eV off on average (16% of their size). That missed our marks, but beat predicting no change between like cases. The others' mean misses were: HISS 0.36 eV (17%), r²SCAN 0.39 eV (18%). At the Si and Ge of a channel, its barriers counted from H₂ in the gas were on average 0.33 eV too low (21%), and its energies to free an H atom 0.48 eV too high (18%). Some of the measured barriers count from H₂ dissolved in the oxide, which could move that first error by 0.1 eV (6%) either way. Those are all in Si, SiGe, SiC or SiO₂, and no other material's, passivant's or step's energy was checked. On SiO₂ on Si(001) (model 3): The disorder of so small a cell leaves a built-in field of about 0.5 V/nm in the film, in HSE06, which shifts its levels with depth."}, {"for": ["25%: a dangling bond on Si, backed by three O, with Si₀.₇₅Ge₀.₂₅"], "about": "Plane-wave PAW DFT, with waves that fade out about a cutoff of 510 eV and end at 561, the one k-point (¼, ¼, ¼) and 0.01 eV of Gaussian smearing. A learned potential proposed each route, and r²SCAN and HSE06 each relaxed its ends and its elastic band, unless a member's note says otherwise. The other hybrids are single points on HSE06's path, and the other functionals on r²SCAN's. Each member has its own lowest route, so the partner atoms can differ, as well as what the series changes. A route has a start and an end. Each is this route's own local minimum, with the reactants or the products side by side, and their lowest form can lie well under it. Against 10 measured activation energies of H₂'s reaction with dangling bonds and of the H's loss, with zero-point terms, HSE06 was 0.35 eV off on average (16% of their size). That missed our marks, but beat predicting no change between like cases. The others' mean misses were: HISS 0.36 eV (17%), r²SCAN 0.39 eV (18%). At the Si and Ge of a channel, its barriers counted from H₂ in the gas were on average 0.33 eV too low (21%), and its energies to free an H atom 0.48 eV too high (18%). Some of the measured barriers count from H₂ dissolved in the oxide, which could move that first error by 0.1 eV (6%) either way. Those are all in Si, SiGe, SiC or SiO₂, and no other material's, passivant's or step's energy was checked. On SiO₂ on strained Si₀.₇₅Ge₀.₂₅(001): The disorder of so small a cell leaves a built-in field of about 0.5 V/nm in the film, in HSE06, which shifts its levels with depth. The alloy's order has two planes of pure Si and two of half Ge in turn, which a trend with depth will follow. The three planes beside interface 2 have no Ge."}, {"for": ["50%: a dangling bond on Si, backed by three O, with Si₀.₅Ge₀.₅"], "about": "Plane-wave PAW DFT, with waves that fade out about a cutoff of 510 eV and end at 561, the one k-point (¼, ¼, ¼) and 0.01 eV of Gaussian smearing. A learned potential proposed each route, and r²SCAN and HSE06 each relaxed its ends and its elastic band, unless a member's note says otherwise. The other hybrids are single points on HSE06's path, and the other functionals on r²SCAN's. Each member has its own lowest route, so the partner atoms can differ, as well as what the series changes. A route has a start and an end. Each is this route's own local minimum, with the reactants or the products side by side, and their lowest form can lie well under it. Against 10 measured activation energies of H₂'s reaction with dangling bonds and of the H's loss, with zero-point terms, HSE06 was 0.35 eV off on average (16% of their size). That missed our marks, but beat predicting no change between like cases. The others' mean misses were: HISS 0.36 eV (17%), r²SCAN 0.39 eV (18%). At the Si and Ge of a channel, its barriers counted from H₂ in the gas were on average 0.33 eV too low (21%), and its energies to free an H atom 0.48 eV too high (18%). Some of the measured barriers count from H₂ dissolved in the oxide, which could move that first error by 0.1 eV (6%) either way. Those are all in Si, SiGe, SiC or SiO₂, and no other material's, passivant's or step's energy was checked. On SiO₂ on strained Si₀.₅Ge₀.₅(001): The disorder of so small a cell leaves a built-in field of about 0.5 V/nm in the film, in HSE06, which shifts its levels with depth."}], "members": [{"member": "0%: a dangling bond on Si, backed by three O, with Si", "HSE06": 2.34, "HISS": 2.52, "r²SCAN": 2.34, "r²SCAN+rVV10": 2.35, "RPBE": 2.19}, {"member": "25%: a dangling bond on Si, backed by three O, with Si₀.₇₅Ge₀.₂₅", "HSE06": 2.34, "HISS": 2.52, "r²SCAN": 2.34, "r²SCAN+rVV10": 2.35, "RPBE": 2.19}, {"member": "50%: a dangling bond on Si, backed by three O, with Si₀.₅Ge₀.₅", "note": "In HSE06 and r²SCAN the program warned that an end may lie above its minimum, which would make the barrier from it too low. In r²SCAN the path dips at least 0.06 eV under its end on that side of the top, so the barrier from that dip is higher.", "HSE06": 2.34, "HISS": 2.52, "r²SCAN": 2.34, "r²SCAN+rVV10": 2.34, "RPBE": 2.18}], "agreement": {"margin": 0.05, "all methods": {"on_each_member's_sign": {"agree": 3, "disagree": 0}, "on_each_pair's_order": {"agree": 0, "disagree": 0, "too_close_to_tell": 3}}, "HISS against HSE06": {"on_each_member's_sign": {"agree": 3, "disagree": 0}, "on_each_pair's_order": {"agree": 0, "disagree": 0, "too_close_to_tell": 3}, "mean_difference": 0.18, "mean_absolute_difference_as_percent_of_the_mean_size": 7.7, "mean_absolute_difference_in_changes_between_members_as_percent_of_their_mean_size": null}, "r²SCAN against HSE06": {"on_each_member's_sign": {"agree": 3, "disagree": 0}, "on_each_pair's_order": {"agree": 0, "disagree": 0, "too_close_to_tell": 3}, "mean_difference": 0.0, "mean_absolute_difference_as_percent_of_the_mean_size": 0.0, "mean_absolute_difference_in_changes_between_members_as_percent_of_their_mean_size": null}, "r²SCAN+rVV10 against HSE06": {"on_each_member's_sign": {"agree": 3, "disagree": 0}, "on_each_pair's_order": {"agree": 0, "disagree": 0, "too_close_to_tell": 3}, "mean_difference": 0.00667, "mean_absolute_difference_as_percent_of_the_mean_size": 0.3, "mean_absolute_difference_in_changes_between_members_as_percent_of_their_mean_size": null}, "RPBE against HSE06": {"on_each_member's_sign": {"agree": 3, "disagree": 0}, "on_each_pair's_order": {"agree": 0, "disagree": 0, "too_close_to_tell": 3}, "mean_difference": -0.153, "mean_absolute_difference_as_percent_of_the_mean_size": 6.6, "mean_absolute_difference_in_changes_between_members_as_percent_of_their_mean_size": null}}}, {"quantity": "the reverse barrier, in eV", "methods_and_checks": [{"for": ["0%: a dangling bond on Si, backed by three O, with Si"], "about": "Plane-wave PAW DFT, with waves that fade out about a cutoff of 510 eV and end at 561, the one k-point (¼, ¼, ¼) and 0.01 eV of Gaussian smearing. A learned potential proposed each route, and r²SCAN and HSE06 each relaxed its ends and its elastic band, unless a member's note says otherwise. The other hybrids are single points on HSE06's path, and the other functionals on r²SCAN's. Each member has its own lowest route, so the partner atoms can differ, as well as what the series changes. A route has a start and an end. Each is this route's own local minimum, with the reactants or the products side by side, and their lowest form can lie well under it. Against 10 measured activation energies of H₂'s reaction with dangling bonds and of the H's loss, with zero-point terms, HSE06 was 0.35 eV off on average (16% of their size). That missed our marks, but beat predicting no change between like cases. The others' mean misses were: HISS 0.36 eV (17%), r²SCAN 0.39 eV (18%). At the Si and Ge of a channel, its barriers counted from H₂ in the gas were on average 0.33 eV too low (21%), and its energies to free an H atom 0.48 eV too high (18%). Some of the measured barriers count from H₂ dissolved in the oxide, which could move that first error by 0.1 eV (6%) either way. Those are all in Si, SiGe, SiC or SiO₂, and no other material's, passivant's or step's energy was checked. On SiO₂ on Si(001) (model 3): The disorder of so small a cell leaves a built-in field of about 0.5 V/nm in the film, in HSE06, which shifts its levels with depth."}, {"for": ["25%: a dangling bond on Si, backed by three O, with Si₀.₇₅Ge₀.₂₅"], "about": "Plane-wave PAW DFT, with waves that fade out about a cutoff of 510 eV and end at 561, the one k-point (¼, ¼, ¼) and 0.01 eV of Gaussian smearing. A learned potential proposed each route, and r²SCAN and HSE06 each relaxed its ends and its elastic band, unless a member's note says otherwise. The other hybrids are single points on HSE06's path, and the other functionals on r²SCAN's. Each member has its own lowest route, so the partner atoms can differ, as well as what the series changes. A route has a start and an end. Each is this route's own local minimum, with the reactants or the products side by side, and their lowest form can lie well under it. Against 10 measured activation energies of H₂'s reaction with dangling bonds and of the H's loss, with zero-point terms, HSE06 was 0.35 eV off on average (16% of their size). That missed our marks, but beat predicting no change between like cases. The others' mean misses were: HISS 0.36 eV (17%), r²SCAN 0.39 eV (18%). At the Si and Ge of a channel, its barriers counted from H₂ in the gas were on average 0.33 eV too low (21%), and its energies to free an H atom 0.48 eV too high (18%). Some of the measured barriers count from H₂ dissolved in the oxide, which could move that first error by 0.1 eV (6%) either way. Those are all in Si, SiGe, SiC or SiO₂, and no other material's, passivant's or step's energy was checked. On SiO₂ on strained Si₀.₇₅Ge₀.₂₅(001): The disorder of so small a cell leaves a built-in field of about 0.5 V/nm in the film, in HSE06, which shifts its levels with depth. The alloy's order has two planes of pure Si and two of half Ge in turn, which a trend with depth will follow. The three planes beside interface 2 have no Ge."}, {"for": ["50%: a dangling bond on Si, backed by three O, with Si₀.₅Ge₀.₅"], "about": "Plane-wave PAW DFT, with waves that fade out about a cutoff of 510 eV and end at 561, the one k-point (¼, ¼, ¼) and 0.01 eV of Gaussian smearing. A learned potential proposed each route, and r²SCAN and HSE06 each relaxed its ends and its elastic band, unless a member's note says otherwise. The other hybrids are single points on HSE06's path, and the other functionals on r²SCAN's. Each member has its own lowest route, so the partner atoms can differ, as well as what the series changes. A route has a start and an end. Each is this route's own local minimum, with the reactants or the products side by side, and their lowest form can lie well under it. Against 10 measured activation energies of H₂'s reaction with dangling bonds and of the H's loss, with zero-point terms, HSE06 was 0.35 eV off on average (16% of their size). That missed our marks, but beat predicting no change between like cases. The others' mean misses were: HISS 0.36 eV (17%), r²SCAN 0.39 eV (18%). At the Si and Ge of a channel, its barriers counted from H₂ in the gas were on average 0.33 eV too low (21%), and its energies to free an H atom 0.48 eV too high (18%). Some of the measured barriers count from H₂ dissolved in the oxide, which could move that first error by 0.1 eV (6%) either way. Those are all in Si, SiGe, SiC or SiO₂, and no other material's, passivant's or step's energy was checked. On SiO₂ on strained Si₀.₅Ge₀.₅(001): The disorder of so small a cell leaves a built-in field of about 0.5 V/nm in the film, in HSE06, which shifts its levels with depth."}], "members": [{"member": "0%: a dangling bond on Si, backed by three O, with Si", "HSE06": 2.7, "HISS": 2.85, "r²SCAN": 2.63, "r²SCAN+rVV10": 2.62, "RPBE": 2.7}, {"member": "25%: a dangling bond on Si, backed by three O, with Si₀.₇₅Ge₀.₂₅", "HSE06": 2.7, "HISS": 2.85, "r²SCAN": 2.63, "r²SCAN+rVV10": 2.62, "RPBE": 2.69}, {"member": "50%: a dangling bond on Si, backed by three O, with Si₀.₅Ge₀.₅", "note": "In HSE06 and r²SCAN the program warned that an end may lie above its minimum, which would make the barrier from it too low. In r²SCAN the path dips at least 0.06 eV under its end on that side of the top, so the barrier from that dip is higher.", "HSE06": 2.6, "HISS": 2.77, "r²SCAN": 2.56, "r²SCAN+rVV10": 2.55, "RPBE": 2.51}], "agreement": {"margin": 0.05, "all methods": {"on_each_member's_sign": {"agree": 3, "disagree": 0}, "on_each_pair's_order": {"agree": 2, "disagree": 0, "too_close_to_tell": 1}}, "HISS against HSE06": {"on_each_member's_sign": {"agree": 3, "disagree": 0}, "on_each_pair's_order": {"agree": 2, "disagree": 0, "too_close_to_tell": 1}, "mean_difference": 0.157, "mean_absolute_difference_as_percent_of_the_mean_size": 5.9, "mean_absolute_difference_in_changes_between_members_as_percent_of_their_mean_size": 20.0}, "r²SCAN against HSE06": {"on_each_member's_sign": {"agree": 3, "disagree": 0}, "on_each_pair's_order": {"agree": 2, "disagree": 0, "too_close_to_tell": 1}, "mean_difference": -0.06, "mean_absolute_difference_as_percent_of_the_mean_size": 2.3, "mean_absolute_difference_in_changes_between_members_as_percent_of_their_mean_size": 30.0}, "r²SCAN+rVV10 against HSE06": {"on_each_member's_sign": {"agree": 3, "disagree": 0}, "on_each_pair's_order": {"agree": 2, "disagree": 0, "too_close_to_tell": 1}, "mean_difference": -0.07, "mean_absolute_difference_as_percent_of_the_mean_size": 2.6, "mean_absolute_difference_in_changes_between_members_as_percent_of_their_mean_size": 30.0}, "RPBE against HSE06": {"on_each_member's_sign": {"agree": 3, "disagree": 0}, "on_each_pair's_order": {"agree": 2, "disagree": 0, "too_close_to_tell": 1}, "mean_difference": -0.0333, "mean_absolute_difference_as_percent_of_the_mean_size": 1.3, "mean_absolute_difference_in_changes_between_members_as_percent_of_their_mean_size": 90.0}}}, {"quantity": "the reaction energy, in eV", "methods_and_checks": [{"for": ["0%: a dangling bond on Si, backed by three O, with Si"], "about": "Plane-wave PAW DFT, with waves that fade out about a cutoff of 510 eV and end at 561, the one k-point (¼, ¼, ¼) and 0.01 eV of Gaussian smearing. A learned potential proposed each route, and r²SCAN and HSE06 each relaxed its ends and its elastic band, unless a member's note says otherwise. The other hybrids are single points on HSE06's path, and the other functionals on r²SCAN's. Each member has its own lowest route, so the partner atoms can differ, as well as what the series changes. A route has a start and an end. Each is this route's own local minimum, with the reactants or the products side by side, and their lowest form can lie well under it. Against 10 measured activation energies of H₂'s reaction with dangling bonds and of the H's loss, with zero-point terms, HSE06 was 0.35 eV off on average (16% of their size). That missed our marks, but beat predicting no change between like cases. The others' mean misses were: HISS 0.36 eV (17%), r²SCAN 0.39 eV (18%). At the Si and Ge of a channel, its barriers counted from H₂ in the gas were on average 0.33 eV too low (21%), and its energies to free an H atom 0.48 eV too high (18%). Some of the measured barriers count from H₂ dissolved in the oxide, which could move that first error by 0.1 eV (6%) either way. Those are all in Si, SiGe, SiC or SiO₂, and no other material's, passivant's or step's energy was checked. On SiO₂ on Si(001) (model 3): The disorder of so small a cell leaves a built-in field of about 0.5 V/nm in the film, in HSE06, which shifts its levels with depth."}, {"for": ["25%: a dangling bond on Si, backed by three O, with Si₀.₇₅Ge₀.₂₅"], "about": "Plane-wave PAW DFT, with waves that fade out about a cutoff of 510 eV and end at 561, the one k-point (¼, ¼, ¼) and 0.01 eV of Gaussian smearing. A learned potential proposed each route, and r²SCAN and HSE06 each relaxed its ends and its elastic band, unless a member's note says otherwise. The other hybrids are single points on HSE06's path, and the other functionals on r²SCAN's. Each member has its own lowest route, so the partner atoms can differ, as well as what the series changes. A route has a start and an end. Each is this route's own local minimum, with the reactants or the products side by side, and their lowest form can lie well under it. Against 10 measured activation energies of H₂'s reaction with dangling bonds and of the H's loss, with zero-point terms, HSE06 was 0.35 eV off on average (16% of their size). That missed our marks, but beat predicting no change between like cases. The others' mean misses were: HISS 0.36 eV (17%), r²SCAN 0.39 eV (18%). At the Si and Ge of a channel, its barriers counted from H₂ in the gas were on average 0.33 eV too low (21%), and its energies to free an H atom 0.48 eV too high (18%). Some of the measured barriers count from H₂ dissolved in the oxide, which could move that first error by 0.1 eV (6%) either way. Those are all in Si, SiGe, SiC or SiO₂, and no other material's, passivant's or step's energy was checked. On SiO₂ on strained Si₀.₇₅Ge₀.₂₅(001): The disorder of so small a cell leaves a built-in field of about 0.5 V/nm in the film, in HSE06, which shifts its levels with depth. The alloy's order has two planes of pure Si and two of half Ge in turn, which a trend with depth will follow. The three planes beside interface 2 have no Ge."}, {"for": ["50%: a dangling bond on Si, backed by three O, with Si₀.₅Ge₀.₅"], "about": "Plane-wave PAW DFT, with waves that fade out about a cutoff of 510 eV and end at 561, the one k-point (¼, ¼, ¼) and 0.01 eV of Gaussian smearing. A learned potential proposed each route, and r²SCAN and HSE06 each relaxed its ends and its elastic band, unless a member's note says otherwise. The other hybrids are single points on HSE06's path, and the other functionals on r²SCAN's. Each member has its own lowest route, so the partner atoms can differ, as well as what the series changes. A route has a start and an end. Each is this route's own local minimum, with the reactants or the products side by side, and their lowest form can lie well under it. Against 10 measured activation energies of H₂'s reaction with dangling bonds and of the H's loss, with zero-point terms, HSE06 was 0.35 eV off on average (16% of their size). That missed our marks, but beat predicting no change between like cases. The others' mean misses were: HISS 0.36 eV (17%), r²SCAN 0.39 eV (18%). At the Si and Ge of a channel, its barriers counted from H₂ in the gas were on average 0.33 eV too low (21%), and its energies to free an H atom 0.48 eV too high (18%). Some of the measured barriers count from H₂ dissolved in the oxide, which could move that first error by 0.1 eV (6%) either way. Those are all in Si, SiGe, SiC or SiO₂, and no other material's, passivant's or step's energy was checked. On SiO₂ on strained Si₀.₅Ge₀.₅(001): The disorder of so small a cell leaves a built-in field of about 0.5 V/nm in the film, in HSE06, which shifts its levels with depth."}], "members": [{"member": "0%: a dangling bond on Si, backed by three O, with Si", "HSE06": -0.36, "HISS": -0.33, "r²SCAN": -0.29, "r²SCAN+rVV10": -0.27, "RPBE": -0.51}, {"member": "25%: a dangling bond on Si, backed by three O, with Si₀.₇₅Ge₀.₂₅", "HSE06": -0.35, "HISS": -0.33, "r²SCAN": -0.29, "r²SCAN+rVV10": -0.27, "RPBE": -0.5}, {"member": "50%: a dangling bond on Si, backed by three O, with Si₀.₅Ge₀.₅", "note": "In HSE06 and r²SCAN the program warned that an end may lie above its minimum, which would make the barrier from it too low. In r²SCAN the path dips at least 0.06 eV under its end on that side of the top, so the barrier from that dip is higher.", "HSE06": -0.27, "HISS": -0.25, "r²SCAN": -0.22, "r²SCAN+rVV10": -0.21, "RPBE": -0.33}], "agreement": {"margin": 0.05, "all methods": {"on_each_member's_sign": {"agree": 3, "disagree": 0}, "on_each_pair's_order": {"agree": 2, "disagree": 0, "too_close_to_tell": 1}}, "HISS against HSE06": {"on_each_member's_sign": {"agree": 3, "disagree": 0}, "on_each_pair's_order": {"agree": 2, "disagree": 0, "too_close_to_tell": 1}, "mean_difference": 0.0233, "mean_absolute_difference_as_percent_of_the_mean_size": 7.1, "mean_absolute_difference_in_changes_between_members_as_percent_of_their_mean_size": 11.1}, "r²SCAN against HSE06": {"on_each_member's_sign": {"agree": 3, "disagree": 0}, "on_each_pair's_order": {"agree": 2, "disagree": 0, "too_close_to_tell": 1}, "mean_difference": 0.06, "mean_absolute_difference_as_percent_of_the_mean_size": 18.4, "mean_absolute_difference_in_changes_between_members_as_percent_of_their_mean_size": 22.2}, "r²SCAN+rVV10 against HSE06": {"on_each_member's_sign": {"agree": 3, "disagree": 0}, "on_each_pair's_order": {"agree": 2, "disagree": 0, "too_close_to_tell": 1}, "mean_difference": 0.0767, "mean_absolute_difference_as_percent_of_the_mean_size": 23.5, "mean_absolute_difference_in_changes_between_members_as_percent_of_their_mean_size": 33.3}, "RPBE against HSE06": {"on_each_member's_sign": {"agree": 3, "disagree": 0}, "on_each_pair's_order": {"agree": 2, "disagree": 0, "too_close_to_tell": 1}, "mean_difference": -0.12, "mean_absolute_difference_as_percent_of_the_mean_size": 36.7, "mean_absolute_difference_in_changes_between_members_as_percent_of_their_mean_size": 100.0}}}, {"quantity": "the top's height over the separated reactants, with the site neutral, any molecule in the gas and any carrier at the band edge of the material that each member names, in eV", "methods_and_checks": [{"for": ["0%: a dangling bond on Si, backed by three O, with Si"], "about": "Plane-wave PAW DFT, with waves that fade out about a cutoff of 510 eV and end at 561, the one k-point (¼, ¼, ¼) and 0.01 eV of Gaussian smearing. A learned potential proposed each route, and r²SCAN and HSE06 each relaxed its ends and its elastic band, unless a member's note says otherwise. The other hybrids are single points on HSE06's path, and the other functionals on r²SCAN's. Each member has its own lowest route, so the partner atoms can differ, as well as what the series changes. A route has a start and an end. Each is this route's own local minimum, with the reactants or the products side by side, and their lowest form can lie well under it. Against 10 measured activation energies of H₂'s reaction with dangling bonds and of the H's loss, with zero-point terms, HSE06 was 0.35 eV off on average (16% of their size). That missed our marks, but beat predicting no change between like cases. The others' mean misses were: HISS 0.36 eV (17%), r²SCAN 0.39 eV (18%). At the Si and Ge of a channel, its barriers counted from H₂ in the gas were on average 0.33 eV too low (21%), and its energies to free an H atom 0.48 eV too high (18%). Some of the measured barriers count from H₂ dissolved in the oxide, which could move that first error by 0.1 eV (6%) either way. Those are all in Si, SiGe, SiC or SiO₂, and no other material's, passivant's or step's energy was checked. On SiO₂ on Si(001) (model 3): The disorder of so small a cell leaves a built-in field of about 0.5 V/nm in the film, in HSE06, which shifts its levels with depth."}, {"for": ["25%: a dangling bond on Si, backed by three O, with Si₀.₇₅Ge₀.₂₅"], "about": "Plane-wave PAW DFT, with waves that fade out about a cutoff of 510 eV and end at 561, the one k-point (¼, ¼, ¼) and 0.01 eV of Gaussian smearing. A learned potential proposed each route, and r²SCAN and HSE06 each relaxed its ends and its elastic band, unless a member's note says otherwise. The other hybrids are single points on HSE06's path, and the other functionals on r²SCAN's. Each member has its own lowest route, so the partner atoms can differ, as well as what the series changes. A route has a start and an end. Each is this route's own local minimum, with the reactants or the products side by side, and their lowest form can lie well under it. Against 10 measured activation energies of H₂'s reaction with dangling bonds and of the H's loss, with zero-point terms, HSE06 was 0.35 eV off on average (16% of their size). That missed our marks, but beat predicting no change between like cases. The others' mean misses were: HISS 0.36 eV (17%), r²SCAN 0.39 eV (18%). At the Si and Ge of a channel, its barriers counted from H₂ in the gas were on average 0.33 eV too low (21%), and its energies to free an H atom 0.48 eV too high (18%). Some of the measured barriers count from H₂ dissolved in the oxide, which could move that first error by 0.1 eV (6%) either way. Those are all in Si, SiGe, SiC or SiO₂, and no other material's, passivant's or step's energy was checked. On SiO₂ on strained Si₀.₇₅Ge₀.₂₅(001): The disorder of so small a cell leaves a built-in field of about 0.5 V/nm in the film, in HSE06, which shifts its levels with depth. The alloy's order has two planes of pure Si and two of half Ge in turn, which a trend with depth will follow. The three planes beside interface 2 have no Ge."}, {"for": ["50%: a dangling bond on Si, backed by three O, with Si₀.₅Ge₀.₅"], "about": "Plane-wave PAW DFT, with waves that fade out about a cutoff of 510 eV and end at 561, the one k-point (¼, ¼, ¼) and 0.01 eV of Gaussian smearing. A learned potential proposed each route, and r²SCAN and HSE06 each relaxed its ends and its elastic band, unless a member's note says otherwise. The other hybrids are single points on HSE06's path, and the other functionals on r²SCAN's. Each member has its own lowest route, so the partner atoms can differ, as well as what the series changes. A route has a start and an end. Each is this route's own local minimum, with the reactants or the products side by side, and their lowest form can lie well under it. Against 10 measured activation energies of H₂'s reaction with dangling bonds and of the H's loss, with zero-point terms, HSE06 was 0.35 eV off on average (16% of their size). That missed our marks, but beat predicting no change between like cases. The others' mean misses were: HISS 0.36 eV (17%), r²SCAN 0.39 eV (18%). At the Si and Ge of a channel, its barriers counted from H₂ in the gas were on average 0.33 eV too low (21%), and its energies to free an H atom 0.48 eV too high (18%). Some of the measured barriers count from H₂ dissolved in the oxide, which could move that first error by 0.1 eV (6%) either way. Those are all in Si, SiGe, SiC or SiO₂, and no other material's, passivant's or step's energy was checked. On SiO₂ on strained Si₀.₅Ge₀.₅(001): The disorder of so small a cell leaves a built-in field of about 0.5 V/nm in the film, in HSE06, which shifts its levels with depth."}], "members": [{"member": "0%: a dangling bond on Si, backed by three O, with Si", "HSE06": 2.72, "HISS": 2.85, "r²SCAN": 2.62, "r²SCAN+rVV10": 2.53, "RPBE": 2.82}, {"member": "25%: a dangling bond on Si, backed by three O, with Si₀.₇₅Ge₀.₂₅", "HSE06": 2.72, "HISS": 2.85, "r²SCAN": 2.62, "r²SCAN+rVV10": 2.53, "RPBE": 2.81}, {"member": "50%: a dangling bond on Si, backed by three O, with Si₀.₅Ge₀.₅", "note": "In HSE06 and r²SCAN the program warned that an end may lie above its minimum, which would make the barrier from it too low. In r²SCAN the path dips at least 0.06 eV under its end on that side of the top, so the barrier from that dip is higher.", "HSE06": 2.71, "HISS": 2.85, "r²SCAN": 2.62, "r²SCAN+rVV10": 2.53, "RPBE": 2.81}], "agreement": {"margin": 0.05, "all methods": {"on_each_member's_sign": {"agree": 3, "disagree": 0}, "on_each_pair's_order": {"agree": 0, "disagree": 0, "too_close_to_tell": 3}}, "HISS against HSE06": {"on_each_member's_sign": {"agree": 3, "disagree": 0}, "on_each_pair's_order": {"agree": 0, "disagree": 0, "too_close_to_tell": 3}, "mean_difference": 0.133, "mean_absolute_difference_as_percent_of_the_mean_size": 4.9, "mean_absolute_difference_in_changes_between_members_as_percent_of_their_mean_size": null}, "r²SCAN against HSE06": {"on_each_member's_sign": {"agree": 3, "disagree": 0}, "on_each_pair's_order": {"agree": 0, "disagree": 0, "too_close_to_tell": 3}, "mean_difference": -0.0967, "mean_absolute_difference_as_percent_of_the_mean_size": 3.6, "mean_absolute_difference_in_changes_between_members_as_percent_of_their_mean_size": null}, "r²SCAN+rVV10 against HSE06": {"on_each_member's_sign": {"agree": 3, "disagree": 0}, "on_each_pair's_order": {"agree": 0, "disagree": 0, "too_close_to_tell": 3}, "mean_difference": -0.187, "mean_absolute_difference_as_percent_of_the_mean_size": 6.9, "mean_absolute_difference_in_changes_between_members_as_percent_of_their_mean_size": null}, "RPBE against HSE06": {"on_each_member's_sign": {"agree": 3, "disagree": 0}, "on_each_pair's_order": {"agree": 0, "disagree": 0, "too_close_to_tell": 3}, "mean_difference": 0.0967, "mean_absolute_difference_as_percent_of_the_mean_size": 3.6, "mean_absolute_difference_in_changes_between_members_as_percent_of_their_mean_size": null}}}]}